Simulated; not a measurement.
{"formula": "CsRb2GeF7", "space_group": "P4/mbm", "property": "band gap", "method": {"name": "HSE06, without phonons or spin–orbit coupling, but for the values that name the coupling", "program": "dft"}, "values": {"band_gap_eV": 6.75, "gap_type": "direct", "valence_top_at": "Γ", "conduction_bottom_at": "Γ", "least_direct_gap_eV": 6.75, "band_gap_with_spin_orbit_eV": 6.75}, "structure": {"cell": {"a": 8.144, "c": 5.929}, "sites": [["Cs", "2a", 0, 0, 0], ["Rb", "4h", 0.1924, 0.6924, 0.5], ["Ge", "2d", 0, 0.5, 0], ["F", "2b", 0, 0, 0.5], ["F", "4g", 0.1561, 0.6561, 0], ["F", "8k", 0.3904, 0.8904, 0.2183]], "relaxed_in": "r²SCAN", "starting_structure": "a guess, made by putting other elements into another crystal's structure, and relaxing or resizing it with learned potentials"}, "ground_state": {"method": "r²SCAN", "program": "dft", "energy_above_hull_meV_per_atom": 0, "band_gap_eV": 5.46, "magnetic_order": "none"}, "notes_on_the_results": {"notes": ["Spin–orbit coupling doesn't change the gap in r²SCAN on this structure, and so is taken not to change HSE06's."], "on_the_method": {"known_error": "In our tests on 19 halides to which it gave over 6 eV, HSE06 was 2 eV narrower than the measured gap on average."}}, "run_times": {"this_property": ["HSE06 single point (22 atoms, 16 k-points): 10 s on 16 vCPUs (AMD EPYC).", "r²SCAN+SOC single point with band energies (22 atoms, 24 k-points, with a search for the band edges over many further k-points): 26 s on 16 vCPUs (Intel Xeon).", "Together these used 9.6 vCPU-minutes.", "Of these, the runs added for a study of the band edges with spin–orbit coupling (methods run: r²SCAN+SOC) used 6.9 vCPU-minutes.", "A calculation may also rest on runs that weren't added for it."]}}